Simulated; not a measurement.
{"title": "The residual resistivity of Mo (bcc) with F on sites of Mo, 3.0 for each 100 of all its sites", "composition, at.%": {"Mo": 97.0, "F": 3.0}, "the perfect crystal": "Mo (bcc), Im-3m (229)", "series": ["The residual resistivity of Mo (bcc) with F on sites of Mo", "The residual resistivity of Mo (bcc) with defects, about 3 for each 100 of all the crystal's sites", "The residual resistivity of metals with F on sites of the host, about 3 for each 100 of all the crystal's sites"], "method": "The Kubo–Greenwood formula, summed by our own script on the levels and velocities of plane-wave PAW DFT in VASP 6.6.1, in r²SCAN, PBEsol and LDA, all on structures that PBEsol relaxed at 520 eV on 2×2×2 k-points. Each method has one self-consistent run on each cell, on 8 other inequivalent k-points, at 400 eV, with a Gaussian smearing of 0.1 eV and the PBE PAW datasets F and Mo. The runs have no spin, and no moments were tried. A periodic cell conducts perfectly by itself, so each one's conductivity, as a mean over directions, was summed with an added scattering rate η of 0.1 to 0.5 eV (a Lorentzian's half width), and fitted to 1/(ρ + aη) + cη. The result is the cells' mean ρ, and the extrapolation is our own. The atoms are at rest, so it leaves out phonons, as well as grain boundaries, surfaces, spin–orbit coupling and localisation beyond the cell.", "structures found by": "Three supercells of different shapes each had 200 Mo sites. In each, 6 random Mo atoms were replaced by F. Each cell was shaken and relaxed on the learned potential PET-MAD, and PBEsol then relaxed its atoms and its cell. The disorder is frozen in, and wasn't annealed. We didn't calculate whether the crystal would hold so much, or would hold it in this form, so a real film may instead have other defects, clusters or a second phase.", "our tests": "We compared about 680 of our results with about 3 defects for each 100 sites, in PBEsol, with the dilute limit by another method and program, which they needn't match exactly. In hosts with ample carriers, about 530 defects with no spin gave a median of 0.99 times that limit, with four fifths between 0.78 and 1.22 times, and all between 0.3 and 2.5. Another 70 weak scatterers, whose limit is under 5 µΩ·cm, gave 0.8 to 2.3 times, and 34 that were run with spin 0.2 to 1.9. In semimetals and other hosts with few carriers, 46 gave 0.1 to 3.3 times. That leaves out the cases that we call unresolved and ten whose guests lay in another place, and no larger amount was compared. The functionals share these errors, so their spread is no bound on them.", "lab check": "This method narrowly passed its lab check on crystals. r²SCAN (or PBEsol, for three with moments) was off by a factor of 1.32 on average, where our limit for passing is 1.35, against the measured residual resistivities of 21 crystals with 2 to 26% of vacancies or solutes. It gave 0.6 to 1.3 times the measured value, but 3.5 times for one nitride whose perfect crystal is unstable. It put in the right order all ten pairs that differ only in amount, and whose measured values differ by over 20%. None had interstitials or exchanged atoms, and none was of NiAl, TiN, Ru, Mo, Rh or Ir.", "doubts": ["Some of these results are doubtful; see the notes after them."], "results": {"r²SCAN": {"the residual resistivity, in µΩ·cm": 29.2, "the same from each cell alone, µΩ·cm": [29.9, 27.3, 30.5], "the same from η of 0.2 to 0.6 eV, µΩ·cm": 30.1, "the same for the perfect crystal, which should give zero, µΩ·cm": 0.1, "states at the Fermi level, per eV and atom": 0.55, "the perfect crystal's states there": 0.52}, "PBEsol": {"the residual resistivity, in µΩ·cm": 28.4, "the same from each cell alone, µΩ·cm": [29.7, 25.9, 29.6], "the same from η of 0.2 to 0.6 eV, µΩ·cm": 29.3, "the same for the perfect crystal, which should give zero, µΩ·cm": 0.1, "states at the Fermi level, per eV and atom": 0.6, "the perfect crystal's states there": 0.57}, "LDA": {"the residual resistivity, in µΩ·cm": 27.9, "the same from each cell alone, µΩ·cm": [29.1, 25.3, 29.2], "the same from η of 0.2 to 0.6 eV, µΩ·cm": 28.7, "the same for the perfect crystal, which should give zero, µΩ·cm": 0.1, "states at the Fermi level, per eV and atom": 0.6, "the perfect crystal's states there": 0.57}}, "the methods' range, as % of their mean": 5, "the resistivity over the number of defects for each 100 of all the sites, µΩ·cm": {"r²SCAN": 9.7, "PBEsol": 9.5, "LDA": 9.3}, "each element's rough share of the states at the Fermi level within the atoms' spheres, in r²SCAN, %": {"Mo": 99, "F": 1}, "the relaxed cells, in PBEsol": {"density, g/cm³": 10.3, "the perfect crystal's density, g/cm³": 10.5, "swelling over the perfect crystal with as many sites, % by volume (unsure by 0.5 points or more)": -0.4, "the largest principal strain of any cell against the perfect crystal, at equal volumes, % (unsure by up to 2 points)": 0.1, "rms move of the atoms from their sites, Å": 0.18, "shortest and typical distance from an atom of the first element to the nearest of the second, Å": {"F–F": [2.18, 5.75], "F–Mo": [2.11, 2.19], "Mo–Mo": [2.53, 2.67]}}, "the first cell": {"vectors, Å": [[-3.117, -6.235, -12.466], [3.122, -12.47, 6.231], [-14.041, -1.555, 4.676]], "atoms, Å": [["F", -7.81, -10.91, -3.67], ["F", -9.36, -15.57, 1.02], ["F", -3.66, -10.9, 1.55], ["F", -13.51, -6.23, 3.11], ["F", -9.62, -3.06, 2.07], ["F", -7.54, -2.61, 1.61], ["Mo", -9.34, -18.68, -3.1], ["Mo", -7.8, -17.18, -4.68], ["Mo", -6.25, -15.59, -6.24], ["Mo", -6.25, -18.71, -3.12], ["Mo", -4.68, -17.14, -4.68], ["Mo", -3.13, -15.59, -6.24], ["Mo", -1.57, -14.02, -7.8], ["Mo", -1.54, -17.14, -4.68], ["Mo", -14.03, -14.02, -4.67], ["Mo", -12.49, -12.46, -6.25], ["Mo", -14.04, -17.13, -1.56], ["Mo", -12.47, -15.58, -3.13], ["Mo", -10.92, -14.02, -4.68], ["Mo", -9.36, -12.46, -6.23], ["Mo", -7.79, -10.9, -7.73], ["Mo", -6.23, -9.35, -9.34], ["Mo", -4.66, -7.8, -10.9], ["Mo", -12.46, -18.7, -0.01], ["Mo", -10.91, -17.14, -1.55], ["Mo", -9.36, -15.59, -3.07], ["Mo", -7.8, -14.05, -4.7], ["Mo", -6.24, -12.47, -6.22], ["Mo", -4.68, -10.91, -7.79], ["Mo", -3.11, -9.35, -9.35], ["Mo", -7.81, -17.13, -1.56], ["Mo", -6.25, -15.59, -3.13], ["Mo", -4.68, -14.02, -4.69], ["Mo", -3.1, -12.46, -6.24], ["Mo", -1.55, -10.9, -7.81], ["Mo", -4.68, -17.15, -1.58], ["Mo", -3.12, -15.58, -3.13], ["Mo", -1.56, -14.03, -4.68], ["Mo", 0.0, -15.58, -3.12], ["Mo", -15.59, -9.35, -6.23], ["Mo", -14.02, -7.79, -7.81], ["Mo", -14.03, -10.9, -4.68], ["Mo", -12.49, -9.35, -6.3], ["Mo", -10.91, -7.79, -7.79], ["Mo", -14.04, -14.02, -1.57], ["Mo", -12.47, -12.47, -3.11], ["Mo", -10.92, -10.91, -4.71], ["Mo", -9.36, -9.35, -6.23], ["Mo", -7.79, -7.79, -7.8], ["Mo", -6.23, -6.22, -9.35], ["Mo", -12.48, -15.58, -0.03], ["Mo", -10.91, -14.02, -1.57], ["Mo", -9.38, -12.5, -3.16], ["Mo", -6.24, -9.35, -6.22], ["Mo", -4.68, -7.8, -7.79], ["Mo", -3.11, -6.23, -9.36], ["Mo", -10.95, -17.18, 1.52], ["Mo", -7.79, -14.01, -1.55], ["Mo", -6.22, -12.5, -3.15], ["Mo", -4.67, -10.9, -4.7], ["Mo", -3.11, -9.35, -6.24], ["Mo", -1.56, -7.78, -7.79], ["Mo", -7.77, -17.19, 1.52], ["Mo", -6.24, -15.59, -0.05], ["Mo", -4.68, -14.02, -1.58], ["Mo", -3.12, -12.46, -3.13], ["Mo", -1.56, -10.9, -4.69], ["Mo", -3.12, -15.58, -0.01], ["Mo", -1.57, -14.02, -1.56], ["Mo", -0.01, -12.46, -3.12], ["Mo", 0.01, -15.58, 0.0], ["Mo", -14.02, -7.79, -4.68], ["Mo", -12.47, -6.25, -6.26], ["Mo", -14.03, -10.9, -1.57], ["Mo", -12.48, -9.36, -3.14], ["Mo", -10.91, -7.81, -4.69], ["Mo", -9.38, -6.23, -6.25], ["Mo", -12.47, -12.46, -0.01], ["Mo", -10.91, -10.89, -1.58], ["Mo", -9.38, -9.3, -3.15], ["Mo", -7.8, -7.77, -4.7], ["Mo", -6.24, -6.22, -6.24], ["Mo", -4.68, -4.67, -7.79], ["Mo", -12.48, -15.58, 3.11], ["Mo", -10.95, -13.99, 1.51], ["Mo", -9.35, -12.45, -0.04], ["Mo", -7.78, -10.9, -1.48], ["Mo", -6.2, -9.32, -3.16], ["Mo", -4.68, -7.78, -4.68], ["Mo", -3.12, -6.23, -6.23], ["Mo", -9.35, -15.58, 3.2], ["Mo", -7.76, -13.98, 1.51], ["Mo", -6.23, -12.46, 0.0], ["Mo", -4.7, -10.91, -1.58], ["Mo", -3.11, -9.34, -3.13], ["Mo", -1.55, -7.78, -4.67], ["Mo", -6.24, -15.58, 3.08], ["Mo", -4.69, -14.03, 1.54], ["Mo", -3.16, -12.49, -0.04], ["Mo", -1.56, -10.91, -1.56], ["Mo", -14.04, -10.91, 1.55], ["Mo", -1.56, -14.02, 1.55], ["Mo", 0.0, -12.46, -0.01], ["Mo", 1.57, -14.03, 1.56], ["Mo", -15.59, -6.22, -3.14], ["Mo", -14.03, -7.78, -1.57], ["Mo", -12.48, -6.24, -3.13], ["Mo", -12.48, -9.34, -0.01], ["Mo", -10.9, -7.78, -1.58], ["Mo", -9.37, -6.21, -3.14], ["Mo", -7.79, -4.66, -4.69], ["Mo", -12.47, -12.46, 3.1], ["Mo", -10.9, -10.91, 1.55], ["Mo", -9.37, -9.35, 0.0], ["Mo", -7.79, -7.79, -1.55], ["Mo", -6.25, -6.22, -3.11], ["Mo", -4.68, -4.67, -4.68], ["Mo", -10.9, -14.02, 4.67], ["Mo", -9.35, -12.46, 3.1], ["Mo", -7.76, -10.9, 1.58], ["Mo", -6.23, -9.34, 0.0], ["Mo", -4.68, -7.8, -1.58], ["Mo", -3.12, -6.23, -3.12], ["Mo", -1.55, -4.67, -4.68], ["Mo", -9.38, -15.58, 6.26], ["Mo", -7.78, -14.01, 4.66], ["Mo", -6.23, -12.46, 3.1], ["Mo", -3.16, -9.31, -0.05], ["Mo", -1.57, -7.8, -1.55], ["Mo", -4.68, -14.0, 4.67], ["Mo", -3.16, -12.5, 3.14], ["Mo", -1.48, -10.9, 1.56], ["Mo", 0.0, -9.36, -0.01], ["Mo", -1.57, -14.02, 4.66], ["Mo", 0.0, -12.46, 3.11], ["Mo", -12.47, -12.46, 6.23], ["Mo", -14.03, -4.67, -1.57], ["Mo", -14.0, -7.83, 1.53], ["Mo", -12.46, -6.23, 0.0], ["Mo", -10.91, -4.65, -1.55], ["Mo", -12.46, -9.36, 3.11], ["Mo", -10.94, -7.79, 1.55], ["Mo", -9.35, -6.24, 0.01], ["Mo", -7.82, -4.66, -1.56], ["Mo", -6.25, -3.12, -3.13], ["Mo", -10.91, -10.92, 4.67], ["Mo", -9.36, -9.34, 3.11], ["Mo", -7.8, -7.81, 1.57], ["Mo", -6.26, -6.19, 0.02], ["Mo", -4.7, -4.66, -1.56], ["Mo", -3.12, -3.11, -3.12], ["Mo", -10.92, -14.01, 7.79], ["Mo", -9.36, -12.45, 6.24], ["Mo", -7.79, -10.91, 4.68], ["Mo", -6.22, -9.35, 3.12], ["Mo", -4.71, -7.78, 1.56], ["Mo", -3.13, -6.22, 0.0], ["Mo", -1.65, -4.68, -1.56], ["Mo", -7.82, -13.95, 7.82], ["Mo", -6.23, -12.48, 6.25], ["Mo", -4.71, -10.91, 4.68], ["Mo", -3.15, -9.31, 3.15], ["Mo", -1.56, -7.78, 1.55], ["Mo", 0.03, -6.27, 0.03], ["Mo", -3.12, -12.47, 6.25], ["Mo", -1.58, -10.91, 4.68], ["Mo", 0.01, -9.35, 3.1], ["Mo", 0.01, -12.46, 6.22], ["Mo", 1.56, -10.9, 4.67], ["Mo", -14.0, -4.64, 1.52], ["Mo", -10.98, -4.72, 1.6], ["Mo", -9.43, -3.12, -0.09], ["Mo", -12.48, -9.34, 6.22], ["Mo", -10.92, -7.79, 4.67], ["Mo", -9.4, -6.24, 3.13], ["Mo", -7.77, -4.77, 1.57], ["Mo", -6.22, -3.05, -0.04], ["Mo", -10.91, -10.9, 7.79], ["Mo", -9.37, -9.34, 6.22], ["Mo", -7.78, -7.79, 4.67], ["Mo", -6.26, -6.21, 3.12], ["Mo", -4.66, -4.66, 1.58], ["Mo", -3.11, -3.11, 0.0], ["Mo", -1.55, -1.56, -1.56], ["Mo", -9.35, -12.45, 9.36], ["Mo", -7.79, -10.9, 7.8], ["Mo", -6.25, -9.35, 6.25], ["Mo", -4.68, -7.79, 4.67], ["Mo", -3.13, -6.22, 3.11], ["Mo", -1.55, -4.67, 1.56], ["Mo", 0.03, -3.08, 0.04], ["Mo", -1.59, -7.79, 4.67], ["Mo", -0.01, -6.23, 3.12], ["Mo", -12.49, -3.1, 3.16], ["Mo", -12.45, -6.22, 6.22], ["Mo", -10.94, -4.66, 4.65], ["Mo", -7.8, -4.67, 4.67], ["Mo", -6.2, -3.09, 3.17], ["Mo", -4.64, -1.51, 1.55], ["Mo", -14.04, -20.24, -1.56]]}, "notes_on_the_results": {"doubts": ["In the relaxation up to 6 of a cell's atoms on sites moved by over 0.6 Å, so many of its defects may have changed their form, and the name says only how they began."]}, "run_times": ["relaxations with the learned potential PET-MAD, and not DFT, 4 runs (200 atoms): 24 to 993 s each on 4 vCPUs (AMD EPYC, Intel Xeon).", "PBEsol relaxation, in VASP, 8 runs (200 atoms): 621 to 5,907 s each on 32 vCPUs (AMD EPYC).", "r²SCAN single point with optical matrix elements, in VASP, 6 runs (200 atoms): 2,000 to 5,709 s each on 32 vCPUs (AMD EPYC, Intel Xeon).", "PBEsol single point with optical matrix elements, in VASP, 6 runs (200 atoms): 1,331 to 3,286 s each on 32 vCPUs (AMD EPYC, Intel Xeon).", "LDA single point with optical matrix elements, in VASP, 6 runs (200 atoms): 1,107 to 3,599 s each on 32 vCPUs (AMD EPYC)."]}